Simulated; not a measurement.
{"formula": "CaYbH2Cl2", "space_group": "P4mm", "property": "relaxed structure and formation energy", "method": {"name": "r²SCAN", "program": "our DFT code", "known_error": "On oxides and halides in our tests, it missed measured formation enthalpies by 0.07 eV per atom and volumes by 1% on average. Its competing phases and elements may have used any of our builds. Put on one zero, their energies agreed within 0.13 meV per atom in nine of ten, but about one magnetic run in fifty ended in another state."}, "notes": ["A learned potential took the relaxation's first steps, and DFT finished it. No distortion of lower symmetry was looked for, except any that an order of spins or orbitals brings, so the crystal may be unstable against one.", "The values with spin–orbit coupling rest on a further run, with no atom moved. All the others leave it out. In our tests on six compounds, our DFT code and VASP differed by 0.01 eV per atom on average in the coupling's effect on the formation energy.", "The hull is built from a list of measured and predicted phases of these elements, in the same method. Most of those were relaxed by a learned potential and then loosely by DFT, which in a few left the potential's cell as it was.", "The formation energy leaves out zero-point energy, which matters with so much hydrogen.", "A label such as Cl1 counts that element's sites, in the structure's order.", "The formation energy is relative to fcc Ca, fcc Yb, H₂ molecules and Cl₂ molecules.", "Our list of phases has no other structure of this formula, so none was compared.", "r²SCAN binds trivalent Yb too weakly, by about 0.6 eV for each Yb atom beyond its usual error, and divalent YbCl₂ by 0.4, in our tests against measurement.", "Its two gaps alone don't show whether spin–orbit coupling has inverted the bands.", "With spin–orbit coupling a gap in r²SCAN is usually too narrow, unless the bands are inverted, so it needn't be nearer the real one than the gap without."], "caution": "Some of these results are doubtful; see the notes after them.", "structure": {"cell": {"a": 3.781, "c": 6.89}, "sites": [["Ca", "1a", 0, 0, 0], ["Yb", "1b", 0.5, 0.5, 0.3836], ["H", "2c", 0.5, 0, 0.1946], ["Cl", "1a", 0, 0, 0.5381], ["Cl", "1b", 0.5, 0.5, 0.8422]], "relaxed_in": "r²SCAN", "before_relaxation": {"source": "a calculated one from the Open Quantum Materials Database", "space_group": "P4mm", "cell": {"a": 3.796, "c": 6.764}, "sites": [["Ca", "1a", 0, 0, 0], ["Yb", "1b", 0.5, 0.5, 0.3889], ["H", "2c", 0.5, 0, 0.1908], ["Cl", "1a", 0, 0, 0.5313], ["Cl", "1b", 0.5, 0.5, 0.8366]]}}, "values": {"formation_energy_eV_per_atom": -1.722, "energy_above_hull_meV_per_atom": 4, "cohesive_energy_eV_per_atom": 3.62, "band_gap_eV": 0.55, "gap_is_direct": false, "least_direct_gap_eV": 0.57, "density_g_per_cm3": 4.82, "volume_Å3_per_atom": 16.42, "magnetic_order": "none", "formation_energy_with_spin_orbit_eV_per_atom": -1.706, "band_gap_with_spin_orbit_eV": 0.16, "least_direct_gap_with_spin_orbit_eV": 0.18, "dimensions_of_bonding": 3, "is_polar": true, "nearest_neighbours_Å": {"Yb–H": 2.3, "Ca–H": 2.32, "Yb–Cl": 2.88, "Ca–Cl": 2.89}, "neighbours": {"Ca": "4 H at 2.32 Å and 5 Cl (4 at 2.89 and 1 at 3.18 Å) [1 more Cl at 3.71 Å]", "Yb": "4 H at 2.30 Å and 5 Cl (4 at 2.88 and 1 at 3.16 Å) [1 more Cl at 3.73 Å]", "H": "2 Yb at 2.30 Å and 2 Ca at 2.32 Å", "Cl1": "4 Yb at 2.88 Å and 1 Ca at 3.18 Å", "Cl2": "4 Ca at 2.89 Å and 1 Yb at 3.16 Å"}, "shortest_distances_of_other_pairs_Å": {"Ca–Yb": 3.76, "Ca–Ca": 3.78, "Yb–Yb": 3.78}, "lowest_mixture_of_other_formulas": [{"formula": "CaCl2", "space_group": "Pbcn", "share_of_atoms": 0.5, "formation_energy_eV_per_atom": -2.74, "structure_is_from": "the Materials Project"}, {"formula": "YbH2", "space_group": "Fm-3m", "share_of_atoms": 0.5, "formation_energy_eV_per_atom": -0.712, "structure_is_from": "the Materials Project"}], "energy_above_that_mixture_meV_per_atom": 4}, "notes_on_the_results": {"notes": ["With a gap as narrow as this crystal's, r²SCAN can put the wrong valley lowest, as it does in Ge.", "Through its 4 H and 5 Cl, Ca shares faces with 4 Ca, edges with 8 Yb, and corners with 4 Ca. Through its 4 H and 5 Cl, Yb shares faces with 4 Yb, edges with 8 Ca, and corners with 4 Yb.", "No moments survive from a start with parallel spins.", "The band gap is indirect, from X to Z. The least direct gap lies at Z. r²SCAN puts ytterbium's filled 4f states too high, so the real gap may be much wider than r²SCAN's."]}, "run_times": {"relaxation_and_ground_state": ["The learned potential PET-MAD, first guess at the structure, which DFT may not use (6 atoms): 14 s on 4 vCPUs (AMD EPYC).", "Our DFT code, r²SCAN single point, 4 runs (6 atoms): from 7 s (128 k-points) to 14 s (100 k-points, spin-polarised) on 4 vCPUs (Intel Xeon), summing to 43 s.", "Our DFT code, r²SCAN relaxation (6 atoms, 192 k-points, 6 steps): 26 s on 4 vCPUs (Intel Xeon).", "Our DFT code, r²SCAN single point with band energies, 2 runs (6 atoms, 216 k-points): 11 s (bands at 38 k-points) and 18 s (bands at 127 k-points) on 4 vCPUs (Intel Xeon).", "Our DFT code, r²SCAN+SOC single point with band energies (6 atoms, 128 k-points, bands at 10 k-points): 12 s on 4 vCPUs (Intel Xeon).", "Our DFT code, r²SCAN+SOC single point with band energies (6 atoms, 128 k-points, with a search for the band edges over many further k-points): 11 s on 16 vCPUs (Intel Xeon).", "Together these used 11 vCPU-minutes."]}}